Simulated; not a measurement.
{"formula": "YAu2Sn2", "space_group": "P2_1/m", "property": "plasma frequency and Fermi velocity", "method": {"name": "r²SCAN", "program": "The DFT code and BoltzTraP2 26.3.1", "known_error": "In our tests on 28 metals, its plasma frequencies missed the measured ones by 13% in the median and were mostly too high, most of all in the magnets Fe and FeSn, at 1.7 and 2.6 times the measured."}, "notes": ["BoltzTraP2 interpolated the bands from 5004 irreducible k-points. The sums over the Fermi surface are at 300 K, without spin–orbit coupling. The plasma frequency is Drude's, unscreened. All electrons are taken to have one mean free path λ, which isn't calculated. Correlations that make electrons heavier are left out."], "structure": {"cell": {"a": 4.668, "b": 4.618, "c": 11.551, "beta": 103.17}, "sites": [["Y", "2e", 0.1544, 0.25, 0.3138], ["Au", "2e", 0.7208, 0.25, 0.4883], ["Au", "2e", 0.7922, 0.25, 0.8445], ["Sn", "2e", 0.2908, 0.25, 0.0218], ["Sn", "2e", 0.3134, 0.25, 0.653]], "relaxed_in": "r²SCAN", "starting_structure": "a calculated one from the Alexandria database"}, "values": {"plasma_frequency_eV": 3.69, "rms_fermi_velocity_1e5_m_per_s": 6.6, "resistivity_times_mean_free_path_1e-16_ohm_m2": 25.8, "lowest_plasma_frequency_eV": 2.35, "highest_plasma_frequency_eV": 4.83, "resistivity_times_mean_free_path_along_best_axis_1e-16_ohm_m2": 15.6, "resistivity_times_mean_free_path_along_worst_axis_1e-16_ohm_m2": 55.2}, "ground_state": {"method": "r²SCAN", "program": "dft", "energy_above_hull_meV_per_atom": 113, "magnetic_order": "none"}, "notes_on_the_results": {"notes": ["The plasma frequency is 4.83 eV along b, 3.46 at 15° from a and 2.35 at 15° from the normal to the ab plane, with a root mean square of 3.69. On their own k-mesh, these sums have 0.29 states per eV and atom at the Fermi level.", "The resistivity times λ is 15.6 × 10⁻¹⁶ Ω m² along b, 29.2 at 15° from a and 55.2 at 15° from the normal to the ab plane, with a harmonic mean of 25.8."]}, "run_times": {"this_property": ["r²SCAN single point with band energies, 13 runs (10 atoms, 210 k-points): from 17 s (bands at 93 k-points) to 44 s (bands at 1,251 k-points) on 16 vCPUs (Intel Xeon), summing to 7.5 min.", "BoltzTraP2, band interpolation and Boltzmann transport, 4 runs (10 atoms, 6 bands): from 2 s (93 irreducible k-points) to 13 s (1,791 irreducible k-points) on 4 vCPUs (AMD EPYC), summing to 22 s.", "BoltzTraP2, band interpolation and Boltzmann transport (10 atoms, 6 bands, 5,004 irreducible k-points): 48 s on 32 vCPUs (AMD EPYC).", "Together these used 2.4 vCPU-hours."]}}